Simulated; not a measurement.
{"formula": "NaBrO2·3H2O", "space_group": "P-1", "property": "electric field gradients and quadrupole couplings", "method": {"name": "r²SCAN+rVV10", "program": "dft", "known_error": "In our tests on 74 crystals, 83 quadrupole couplings of various elements lay typically 10% from the measured ones, and within 25% four times in five, though small ones can be far off."}, "notes": ["The gradients are for atoms at rest. Vzz is the tensor's principal value of largest size. A coupling is the size of eQVzz/h, for the isotope's tabulated quadrupole moment Q (Stone, IAEA, INDC(NDS)-0833, 2021). A site's number counts its element's sites in the structure's order.", "Our tests had no ²H. Where water or a CH₃, NH₃ or NH₄ group turns, a measured coupling is an average, and can be far smaller.", "The remaining notes are on the crystal's structure and ground state.", "The gap in r²SCAN+rVV10 is typically 20 to 30% too narrow, by our tests."], "caution": "Some of these results are doubtful; see the notes after them.", "values": {"sites": {"Na": {"Vzz_1e21_V_per_m2": 0.55, "asymmetry": 0.7, "isotope": "23Na", "quadrupole_coupling_size_MHz": 1.38, "highest_NQR_line_MHz": 0.746}, "H1": {"Vzz_1e21_V_per_m2": 3.35, "asymmetry": 0.13, "isotope": "2H", "quadrupole_coupling_size_MHz": 0.232, "highest_NQR_line_MHz": 0.181}, "H2": {"Vzz_1e21_V_per_m2": 3.38, "asymmetry": 0.12, "isotope": "2H", "quadrupole_coupling_size_MHz": 0.234, "highest_NQR_line_MHz": 0.182}, "H3": {"Vzz_1e21_V_per_m2": 3.43, "asymmetry": 0.14, "isotope": "2H", "quadrupole_coupling_size_MHz": 0.237, "highest_NQR_line_MHz": 0.186}, "H4": {"Vzz_1e21_V_per_m2": 3.16, "asymmetry": 0.14, "isotope": "2H", "quadrupole_coupling_size_MHz": 0.218, "highest_NQR_line_MHz": 0.171}, "H5": {"Vzz_1e21_V_per_m2": 3.54, "asymmetry": 0.13, "isotope": "2H", "quadrupole_coupling_size_MHz": 0.245, "highest_NQR_line_MHz": 0.192}, "H6": {"Vzz_1e21_V_per_m2": 3.68, "asymmetry": 0.12, "isotope": "2H", "quadrupole_coupling_size_MHz": 0.254, "highest_NQR_line_MHz": 0.198}, "Br": {"Vzz_1e21_V_per_m2": -107, "asymmetry": 0.38, "Vzz_axis": "at 90° to its shortest bond (to O)", "isotope": "79Br", "quadrupole_coupling_size_MHz": 795, "highest_NQR_line_MHz": 407}, "O1": {"Vzz_1e21_V_per_m2": -12.9, "asymmetry": 0.86, "isotope": "17O", "quadrupole_coupling_size_MHz": 8.02, "highest_NQR_line_MHz": 2.17}, "O2": {"Vzz_1e21_V_per_m2": -13.2, "asymmetry": 0.85, "isotope": "17O", "quadrupole_coupling_size_MHz": 8.19, "highest_NQR_line_MHz": 2.22}, "O3": {"Vzz_1e21_V_per_m2": 23.6, "asymmetry": 0.26, "isotope": "17O", "quadrupole_coupling_size_MHz": 14.6, "highest_NQR_line_MHz": 4.32}, "O4": {"Vzz_1e21_V_per_m2": -13.5, "asymmetry": 0.8, "isotope": "17O", "quadrupole_coupling_size_MHz": 8.38, "highest_NQR_line_MHz": 2.29}, "O5": {"Vzz_1e21_V_per_m2": 24.0, "asymmetry": 0.38, "isotope": "17O", "quadrupole_coupling_size_MHz": 14.9, "highest_NQR_line_MHz": 4.34}}}, "structure": {"cell": {"a": 5.262, "b": 6.392, "c": 8.77, "alpha": 72.18, "beta": 86.57, "gamma": 69.93}, "sites": [["Na", "2i", 0.2313, 0.0455, 0.0993], ["H", "2i", 0.0929, 0.9233, 0.6491], ["H", "2i", 0.1197, 0.8264, 0.4326], ["H", "2i", 0.2009, 0.1712, 0.7613], ["H", "2i", 0.2412, 0.5947, 0.0635], ["H", "2i", 0.3036, 0.3721, 0.7611], ["H", "2i", 0.3646, 0.7283, 0.9167], ["Br", "2i", 0.3728, 0.3376, 0.3804], ["O", "2i", 0.0097, 0.9259, 0.3336], ["O", "2i", 0.2181, 0.7523, 0.99], ["O", "2i", 0.3005, 0.6521, 0.6168], ["O", "2i", 0.3184, 0.2116, 0.8216], ["O", "2i", 0.3235, 0.3185, 0.1934]], "relaxed_in": "r²SCAN+rVV10", "starting_structure": "a calculated one from the Materials Project"}, "ground_state": {"method": "r²SCAN+rVV10", "program": "dft", "energy_above_hull_meV_per_atom": 70, "magnetic_order": "none"}, "notes_on_the_results": {"notes": ["By Löwdin's projections, Br's p orbital along the axis of Vzz holds 1.99 electrons, and the two across it 1.04 each on average. These counts move charge from anions to cations, so they compare only between sites with like neighbours, and to about 0.03 electron. In our tests such counts followed large changes of a gradient, but not always those of about 10%.", "Where the asymmetry is near 1, Vzz's sign and axis say little."]}, "run_times": {"this_property": ["r²SCAN+rVV10 single point with electric field gradients (26 atoms, 160 k-points): 14 s on 16 vCPUs (AMD EPYC).", "r²SCAN+rVV10 single point (26 atoms, 160 k-points): 17 s on 16 vCPUs (AMD EPYC).", "Together these used 8.3 vCPU-minutes."]}}